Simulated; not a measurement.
{"formula": "Na4Au2BiP", "space_group": "Amm2", "property": "relaxed structure and formation energy", "method": {"name": "r²SCAN", "program": "dft", "known_error": "On compounds other than oxides and halides in our tests, it missed measured formation enthalpies by 0.06 eV per atom and volumes by 1.6% on average. Its competing phases and elements may have used any of our builds. Put on one zero, their energies agreed within 0.13 meV per atom in nine of ten, but about one magnetic run in fifty ended in another state."}, "notes": ["A learned potential took the relaxation's first steps, and DFT finished it. No distortion of lower symmetry was looked for, except any that an order of spins or orbitals brings, so the crystal may be unstable against one.", "The values with spin–orbit coupling rest on a further run, with no atom moved. All the others leave it out.", "The hull is built from a list of measured and predicted phases of these elements, in the same method. Most of those were relaxed by a learned potential and then loosely by DFT, which in a few left the potential's cell as it was.", "In our tests the cohesive energies of 22 transition metals missed by 0.4 eV per atom on average, and a compound carries its elements' errors in proportion.", "Without spin–orbit coupling, which lowers free atoms of Tl, Pb, Bi and Po, the cohesive energy is too high.", "A label such as Na1 counts that element's sites, in the structure's order.", "The formation energy is relative to bcc Na, fcc Au, rhombohedral Bi and black P (measured enthalpies usually start from red P or else from white P, which lies higher).", "Our list of phases has no other structure of this formula, so none was compared.", "Its two gaps alone don't show whether spin–orbit coupling has inverted the bands.", "Without spin–orbit coupling, the gap in r²SCAN of a compound of Pb, Bi or Po can be far wider than the real one, as it is in PbTe and Bi₂Te₃.", "With spin–orbit coupling a gap in r²SCAN is usually too narrow, unless the bands are inverted, so it needn't be nearer the real one than the gap without."], "caution": "Some of these results are doubtful; see the notes after them.", "structure": {"cell": {"a": 5.776, "b": 9.06, "c": 7.382}, "sites": [["Na", "4d", 0, 0.1745, 0], ["Na", "4e", 0.5, 0.1866, 0.3028], ["Au", "4c", 0.2499, 0, 0.6931], ["Bi", "2a", 0, 0, 0.371], ["P", "2b", 0.5, 0, 0.9512]], "relaxed_in": "r²SCAN", "before_relaxation": {"source": "a calculated one from the Open Quantum Materials Database", "space_group": "Amm2", "cell": {"a": 5.848, "b": 9.078, "c": 7.317}, "sites": [["Na", "4d", 0, 0.1774, 0], ["Na", "4e", 0.5, 0.1859, 0.3127], ["Au", "4c", 0.251, 0, 0.6941], ["Bi", "2a", 0, 0, 0.3678], ["P", "2b", 0.5, 0, 0.9578]]}}, "values": {"formation_energy_eV_per_atom": -0.495, "energy_above_hull_meV_per_atom": 18, "cohesive_energy_eV_per_atom": 2.6, "band_gap_eV": 0.56, "gap_is_direct": true, "least_direct_gap_eV": 0.56, "density_g_per_cm3": 6.24, "volume_Å3_per_atom": 24.15, "magnetic_order": "none", "formation_energy_with_spin_orbit_eV_per_atom": -0.485, "band_gap_with_spin_orbit_eV": 0.31, "least_direct_gap_with_spin_orbit_eV": 0.34, "dimensions_of_bonding": 3, "is_polar": true, "nearest_neighbours_Å": {"Au–P": 2.39, "Au–Bi": 2.78, "Na–P": 3.04, "Na–Bi": 3.1}, "neighbours": {"Na1": "2 Bi at 3.10 and 3.16 Å, 4 Au (2 at 3.12 and 2 at 3.58 Å), 5 Na (1 at 3.16, 2 at 3.47 and 2 at 3.65 Å) and 2 P at 3.31 Å", "Na2": "2 P at 3.04 and 3.10 Å, 4 Au (2 at 3.29 and 2 at 3.64 Å), 5 Na (1 at 3.38, 2 at 3.47 and 2 at 3.65 Å) and 2 Bi at 3.38 Å", "Au": "1 P at 2.39 Å, 1 Bi at 2.78 Å, 2 Au at 2.89 Å and 8 Na at 3.12 to 3.64 Å", "Bi": "2 Au at 2.78 Å (63° apart) and 8 Na (2 at 3.10, 2 at 3.16 and 4 at 3.38 Å)", "P": "2 Au at 2.39 Å (74° apart) and 8 Na (2 at 3.04, 2 at 3.10 and 4 at 3.31 Å)"}, "lowest_mixture_of_other_formulas": [{"formula": "Na2AuBi", "space_group": "Cmcm", "share_of_atoms": 0.5, "formation_energy_eV_per_atom": -0.452, "structure_is_from": "the Materials Project"}, {"formula": "Na2AuP", "space_group": "Cmcm", "share_of_atoms": 0.5, "formation_energy_eV_per_atom": -0.573, "structure_is_by_analogy": true}], "energy_above_that_mixture_meV_per_atom": 18}, "notes_on_the_results": {"notes": ["With a gap as narrow as this crystal's, r²SCAN can put the wrong valley lowest, as it does in Ge.", "No moments survive from a start with parallel spins.", "The band gap is direct, at the zone-boundary point k = (0, 1, 0). The conduction bands are as low at Γ, to within 0.01 eV. Here k is in the reciprocal axes of the conventional cell."]}, "run_times": {"relaxation_and_ground_state": ["The learned potential PET-MAD, first guess at the structure, which DFT may not use (8 atoms): 11 s on 4 vCPUs (Intel Xeon).", "r²SCAN single point, 4 runs (8 atoms): from 8 s (72 k-points) to 26 s (256 k-points) on 4 vCPUs (Intel Xeon), summing to 63 s.", "r²SCAN relaxation (8 atoms, 96 k-points, 5 steps): 14 s on 4 vCPUs (Intel Xeon).", "r²SCAN single point with band energies, 2 runs (8 atoms, 144 k-points): 19 s (bands at 28 k-points) and 29 s (bands at 125 k-points) on 4 vCPUs (Intel Xeon).", "r²SCAN+SOC single point with band energies, 2 runs (8 atoms, 72 k-points): 8 s (bands at 10 k-points) and 14 s (with a search for the band edges over many further k-points) on 16 vCPUs (Intel Xeon).", "Together these used 15 vCPU-minutes."]}}